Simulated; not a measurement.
{"material": "A free film of anatase (I4₁/amd) TiO2 with (101) faces, 4 layers of cations thick, in a 2×1 cell, at its crystal's own lattice, with 1 × (O replaced by 2 Cl) on each face of the cell", "series": ["A free film of anatase (I4₁/amd) TiO2 with (101) faces, 4 layers of cations thick, in a 2×1 cell, at its crystal's own lattice, with both faces ended alike. What changes is the ending."], "method": "Plane-wave PAW DFT in VASP 6.6.1, with static nuclei and a 600 eV cutoff, on a neutral periodic film of Ti16O30Cl4 with 14 Å of vacuum and a dipole correction. It was cut from the crystal's r²SCAN+rVV10 structure (indexed on a cell of 3.775, 3.775 and 9.530 Å at 90.0°, 90.0° and 90.0°), with a face of 7.549 × 5.462 Å at 69.8°. Energies are on a 1×3 k-mesh that is shifted off Γ. Levels are on a 2×2 one with Γ, which can miss a band's edge, and so are HSE06's energies, as differences from r²SCAN+rVV10's. One-shot HSE06 is HSE06's energy and levels on r²SCAN+rVV10's orbitals, without self-consistency. There is no vibrational energy, substrate or electrode. The learned potential PET-MAD, with an electrostatic term of ours, relaxed 572 arrangements of a face on 2 cuts of the crystal, with the inside held, and then 50 whole films. With its steps, r²SCAN+rVV10 relaxed 2 structures, and this is the lowest that keeps the phase. The others ended +0.12 eV from it. No larger cell was searched, and no other phase unless the film fell into it. Its cations were cut only as they can be in the face's smallest cell. Every atom was free, with no symmetry. The other functionals' values are single points on that structure and on its crystal's. By our own marks, a film keeps its phase if at most a twentieth of its middle layers' bonds break, as few are new, and as vectors they lie within 0.35 Å of the crystal's on average. A bond that moves by over 1.2 Å counts as broken.", "known_errors": ["We have no measured energy for this sort of ending.", "The crystals' ionisation energies in HSE06, one-shot or self-consistent, against 9 from photoemission on oxides and GaN: 7% off on average (our mark is 10%), and 3 are too large in size; the changes between them are 71% off (mark 50%), and 24 of 27 go the right way. This missed our marks.", "A search with twice the effort, from another seed, found a lower form, by over 0.02 J/m², in 3 of 34 films with an ending or moved ions that keep their phase. The largest gain was 0.09 J/m², or 8% of their mean surface energy.", "The records give the forms so found, but a film with no such start may have missed as much.", "In PBEsol, Quantum ESPRESSO's energies for each area differ from VASP's by 1.1% on average, in 82 of our bare films.", "On average over the 83 of our bare TiO2 films that had both, one-shot HSE06 differs from self-consistent HSE06 by 1.2% in the energy for each area, -0.04 eV (-0.4%) in the ionisation energy and +0.40 eV (+10.1%) in the gap.", "All these functionals put the anatase, brookite and α-PbO₂-type crystals under rutile, but calorimetry has the first two 27 and 7 meV per cation over it (Ranade et al., 2002), so comparisons of TiO2's phases are biased against rutile."], "thickness_at_the_crystal's_density_nm": 1.4, "r²SCAN+rVV10_phase": "Of the 60 bonds that its middle has as cut, it has broken 0, and it has made 0 new. As vectors they lie 0.11 Å from the crystal's. The coordination there is 5.8. So it keeps its phase.", "energies": {"about": "The film's energy over that of its crystal and the gases, for the area of its two faces, so it's their mean. The cell takes up 4 HCl and gives off 2 H2O, as free molecules at 0 K.", "surface_energy_J_per_m2": {"r²SCAN+rVV10": 0.414, "r²SCAN": 0.319, "PBEsol": 0.271, "LDA": 0.367, "one-shot HSE06": 0.284, "spread_as_percent_of_the_main_value": 35}, "the_compound's_usual_phase": "rutile (P4₂/mnm)", "the_film's_energy_over_that_phase's_crystal_and_the_gases_meV_per_cation": {"r²SCAN+rVV10": 120.8, "r²SCAN": 53.8, "PBEsol": 18.4, "LDA": 74.9, "one-shot HSE06": -4.8}, "its_own_crystal's_part_of_that_meV_per_cation": {"r²SCAN+rVV10": -4.3, "r²SCAN": -42.5, "PBEsol": -63.4, "LDA": -35.8, "one-shot HSE06": -90.5}, "coverage": "2.58 × (O replaced by 2 Cl) per nm²", "energy_of_the_change_from_the_bare_film_eV": {"for": "each (O replaced by 2 Cl)", "r²SCAN+rVV10": -1.037, "r²SCAN": -0.839, "PBEsol": -0.756, "LDA": -1.002, "one-shot HSE06": -0.704, "methods_agree_on_the_sign": "yes"}}, "r²SCAN+rVV10_stress": {"about": "The film's stress beyond its crystal's, as the mean of its two faces. It's positive where a face would shrink, and x is along the cell's first axis.", "surface_stress_N_per_m": {"xx": 1.01, "yy": 0.44, "xy": 0.16}}, "levels_eV": {"the_top's_vacuum_over_the_bottom's": {"r²SCAN+rVV10": 0.0, "r²SCAN": 0.0, "PBEsol": 0.0, "LDA": 0.0}, "about_the_edges": "Against the vacuum beside each face. The film's own edges are its last filled and first empty levels, wherever in the film they lie. The crystal's edges are those of the bulk, placed by the mean potential at the middle layers' cations, so they leave out surface states and confinement.", "the_film's_own_edges": {"r²SCAN+rVV10": {"top": {"ionisation_energy": 8.46, "electron_affinity": 5.97}, "bottom": {"ionisation_energy": 8.46, "electron_affinity": 5.97}, "gap": 2.48}, "one-shot HSE06": {"top": {"ionisation_energy": 9.08, "electron_affinity": 5.17}, "bottom": {"ionisation_energy": 9.09, "electron_affinity": 5.17}, "gap": 3.91}}, "the_crystal's_edges": {"r²SCAN+rVV10": {"top": {"ionisation_energy": 8.79, "electron_affinity": 6.25}, "bottom": {"ionisation_energy": 8.79, "electron_affinity": 6.25}, "gap": 2.54}, "one-shot HSE06": {"top": {"ionisation_energy": 9.49, "electron_affinity": 5.44}, "bottom": {"ionisation_energy": 9.5, "electron_affinity": 5.44}, "gap": 4.06}}, "change_in_the_crystal's_ionisation_energy_from_the_bare_film_as_the_faces'_mean": {"r²SCAN+rVV10": 1.05, "one-shot HSE06": 1.05, "methods_agree_on_the_sign": "yes"}}, "r²SCAN+rVV10_structure": {"about": "Coordinations are Hoppe's effective ones, with their weighted bond lengths. An anion's charge is Bader's, with its hydrogens'. A face's anions are those down to 1.2 Å under its outer layer of cations.", "space_group_within_0.05_A": "P-1", "its_cut_leaves_two_like_faces": true, "the_crystal": {"coordination": 6.0, "bond_A": 1.945, "bader_charge_e": 2.36, "anions": ["8 O on 3 cations at 1.95 Å, -1.18 e"]}, "layers_of_cations_from_the_top": {"coordination": [5.2, 5.8, 5.8, 5.2], "bond_A": [1.964, 1.943, 1.942, 1.964], "bader_charge_e": [2.29, 2.35, 2.35, 2.29]}, "spacings_between_them_A": [3.535, 3.523, 3.535], "their_changes_from_the_crystal's_percent": [0.7, 0.4, 0.7], "each_face's_anions_and_any_foreign_ones_inside": {"top": ["1 Cl on 1 cation at 2.22 Å, -0.52 e", "1 Cl on 2 cations at 2.47 Å, -0.58 e", "1 O on 2 cations at 1.81 Å, -1.00 e", "6 O on 3 cations at 1.96 Å, -1.18 e"], "bottom": ["1 Cl on 1 cation at 2.22 Å, -0.52 e", "1 Cl on 2 cations at 2.47 Å, -0.58 e", "1 O on 2 cations at 1.81 Å, -1.00 e", "6 O on 3 cations at 1.96 Å, -1.18 e"]}, "cell_A": [[7.549, 0.0, 0.0], [1.887, 5.125, 0.0], [0.0, 0.0, 30.1]], "fractional_positions": {"Cl": "0.1562 0.3743 0.7678; 0.5376 0.8598 0.7330; 0.8517 0.5863 0.2670; 0.2327 0.0717 0.2322", "O": "0.0263 0.8722 0.7143; 0.8871 0.4446 0.6885; 0.3892 0.4491 0.6871; 0.2111 0.1551 0.6661; 0.7078 0.1636 0.6646; 0.0708 0.7228 0.6368; 0.5666 0.7402 0.6366; 0.9607 0.1559 0.5980; 0.4566 0.1643 0.5970; 0.8177 0.7277 0.5690; 0.3185 0.7305 0.5678; 0.1395 0.4403 0.5488; 0.6394 0.4440 0.5488; 0.9975 0.0091 0.5199; 0.4994 0.0124 0.5189; 0.8899 0.4338 0.4811; 0.3917 0.4370 0.4801; 0.2497 0.0058 0.4512; 0.7498 0.0023 0.4512; 0.0708 0.7156 0.4322; 0.5716 0.7184 0.4311; 0.9328 0.2818 0.4030; 0.4285 0.2903 0.4020; 0.8226 0.7060 0.3634; 0.3185 0.7233 0.3632; 0.6815 0.2825 0.3355; 0.1782 0.2910 0.3339; 0.0001 0.9970 0.3129; 0.5022 0.0016 0.3115; 0.3630 0.5739 0.2857", "Ti": "0.1143 0.5310 0.6990; 0.6255 0.5199 0.6824; 0.9841 0.0726 0.6649; 0.4603 0.1162 0.6576; 0.0507 0.7961 0.5767; 0.5506 0.8067 0.5695; 0.9109 0.3602 0.5465; 0.4033 0.3797 0.5414; 0.9859 0.0665 0.4586; 0.4783 0.0860 0.4535; 0.8387 0.6394 0.4305; 0.3386 0.6500 0.4233; 0.9290 0.3299 0.3424; 0.4051 0.3736 0.3352; 0.7638 0.9262 0.3177; 0.2749 0.9151 0.3010"}}, "run_times": ["a crystal's r²SCAN+rVV10 relaxation in VASP, with steps from PET-MAD, 2 runs (6 atoms): 218 to 370 s each on 8 vCPUs (AMD EPYC, Intel Xeon).", "a search of the faces with the learned potential PET-MAD, 7 runs (24 to 50 atoms): 86 to 343 s each on 16 vCPUs (AMD EPYC, Intel Xeon).", "a film's r²SCAN+rVV10 relaxation in VASP, with steps from PET-MAD, 3 runs (24 to 50 atoms): 481 to 1,361 s each on 16 vCPUs (AMD EPYC, Intel Xeon).", "relaxations with the learned potential PET-MAD, 3 runs (24 to 50 atoms): 19 to 30 s each on 8 vCPUs (AMD EPYC).", "a film's single points in VASP, in r²SCAN+rVV10, r²SCAN, PBEsol and the LDA, with Bader's charges by critic2, 2 runs (24 to 50 atoms): 494 to 1,191 s each on 16 vCPUs (Intel Xeon).", "a film's one-shot HSE06 single point in VASP, after one in r²SCAN+rVV10, 2 runs (24 to 50 atoms): 247 to 1,195 s each on 16 vCPUs (AMD EPYC, Intel Xeon).", "a crystal's single points in VASP, in r²SCAN+rVV10, r²SCAN, PBEsol and the LDA, with Bader's charges by critic2, 4 runs (6 to 12 atoms): 102 to 302 s each on 8 vCPUs (AMD EPYC, Intel Xeon).", "a crystal's one-shot HSE06 single point in VASP, after one in r²SCAN+rVV10, 4 runs (6 to 12 atoms): 72 to 351 s each on 8 vCPUs (AMD EPYC, Intel Xeon).", "a film's HSE06 single point in VASP, after one in r²SCAN+rVV10 (24 atoms): 4,934 s on 16 vCPUs (AMD EPYC).", "a crystal's HSE06 single point in VASP, after one in r²SCAN+rVV10 (6 atoms): 1,306 s on 16 vCPUs (AMD EPYC).", "a molecule's r²SCAN+rVV10 relaxation in VASP, and its single points in the other functionals, 2 runs (2 to 3 atoms): 239 to 457 s each on 16 vCPUs (AMD EPYC)."]}